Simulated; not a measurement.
{"formula": "CsKThBr6", "space_group": "P-31c", "property": "band gap", "method": {"name": "HSE06, without phonons or spin–orbit coupling, but for the values that name the coupling", "program": "dft"}, "notes": ["HSE06's band edges were sought on its k-mesh, at points where the ground state's bands lie at or near their edges, and where its own levels pointed to a narrower gap. So a place that symmetry doesn't fix is usually taken from those bands, and is only rough.", "The change that spin–orbit coupling makes to the gap is from HSE06 made self-consistent with it.", "Coordinates of k are in the reciprocal axes of the conventional cell."], "values": {"band_gap_eV": 5.76, "gap_type": "direct", "valence_top_at": "near k = (0.67, −0.33, 0.33)", "conduction_bottom_at": "near k = (0.67, −0.33, 0.33)", "least_direct_gap_eV": 5.76, "band_gap_with_spin_orbit_eV": 5.64, "least_direct_gap_with_spin_orbit_eV": 5.64}, "structure": {"cell": {"a": 8.177, "c": 13.627}, "sites": [["Cs", "2b", 0, 0, 0], ["K", "2c", "1/3", "2/3", 0.25], ["Th", "2d", "2/3", "1/3", 0.25], ["Br", "12i", 0.0382, 0.3953, 0.6293]], "relaxed_in": "r²SCAN+rVV10", "starting_structure": "a calculated one from the Alexandria database"}, "ground_state": {"method": "r²SCAN+rVV10", "program": "dft", "energy_above_hull_meV_per_atom": 58, "band_gap_eV": 4.55, "band_gap_with_spin_orbit_eV": 4.42, "magnetic_order": "none"}, "notes_on_the_results": {"notes": ["The conduction bands are as low at M, to within 0.01 eV."], "on_the_method": {"known_error": "In our tests on ten ionic halides to which it gave 4 to 6 eV, HSE06 was 1.1 to 2.6 eV narrower than the measured band gap."}}, "run_times": {"this_property": ["HSE06 single point with band energies, 2 runs (18 atoms): 22 s (2×2×2 k-mesh, bands at 2 k-points) and 35 s (12 k-points, bands at 3 k-points) on 16 vCPUs (Intel Xeon).", "HSE06+SOC single point with band energies (18 atoms, 2×2×2 k-mesh, bands at 2 k-points): 2.0 min on 32 vCPUs (Intel Xeon).", "Together these used 80 vCPU-minutes."]}}